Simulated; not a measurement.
{"formula": "PbNiTeO6", "space_group": "P-31c", "property": "refractive index and optical absorption", "method": {"name": "r²SCAN+U by independent particles, moved to HSE06's gap, without excitons, local fields, phonons or spin–orbit coupling", "program": "dft", "known_error": "We have no test on magnets, and in our tests on 54 other crystals with direct gaps over 1.2 eV, it missed the refractive index measured below the gap by 3% on average."}, "notes": ["In a magnet one shift for all transitions is crude, and those within an ion's own shell, which colour many such crystals, are missing. If p, d or f levels of Pb and Te form a band edge, spin–orbit coupling mixes them, which can brighten a weak or forbidden transition, though not one that parity forbids, and can shrink the spread between polarisations.", "The onsets share the error of HSE06's gap. In our tests on 44 magnetic insulators of 3d metals, HSE06 missed the measured gap, mostly an edge of absorption, by 0.7 eV on average, and was usually too wide.", "The remaining notes are on the crystal's structure and ground state.", "In our tests on oxides of divalent Mn or Ni, the gap in r²SCAN with a U was mostly too narrow, by up to 1.8 eV.", "r²SCAN+U can choose the wrong magnetic order, or give one to a crystal that really has none."], "values": {"refractive_index_at_long_wavelengths": 2.1, "electronic_permittivity": 4.42, "refractive_index_at_589_nm": 2.18, "refractive_index_at_589_nm_by_polarisation": {"across c": 2.21, "along c": 2.12}, "birefringence_at_long_wavelengths": 0.102, "birefringence_at_589_nm": 0.085, "abbe_number": null, "onset_of_direct_absorption_at_1_per_μm_eV": 2.74, "onset_above_band_gap_eV": 0.4, "onset_of_direct_absorption_at_10_per_μm_eV": 4.17, "direct_absorption_at_589_nm_per_μm": 0, "efficiency_of_an_ideal_solar_cell_0.5_μm_thick_by_direct_absorption_percent": 6.4}, "structure": {"cell": {"a": 5.32, "c": 8.768}, "sites": [["Pb", "2c", "1/3", "2/3", 0.25], ["Ni", "2b", 0, 0, 0], ["Te", "2d", "2/3", "1/3", 0.25], ["O", "12i", 0.0334, 0.3608, 0.6269]], "relaxed_in": "r²SCAN+U (U = 2.4 eV on Ni)", "starting_structure": "a calculated one from the Alexandria database"}, "ground_state": {"method": "r²SCAN+U", "program": "dft", "energy_above_hull_meV_per_atom": 86, "magnetic_order": "antiferromagnetic"}, "notes_on_the_results": {"notes": ["Every transition is moved up by 1.10 eV, which makes the least direct gap 2.63 eV, as in HSE06. The band gap in HSE06 is 2.34 eV, and without phonons nothing is absorbed between the two.", "The transition across r²SCAN+U's least direct gap, at Γ, is weak: its Kane energy 2|p|²/m is 0.05 eV, as a mean over polarisations (0.08 across c and 0.00 along c). That is summed over the 2 transitions within about 0.03 eV of the lowest. The first transition at that point whose mean Kane energy is 1 eV or more lies 0.05 eV higher.", "Some polarisation reaches 1 per μm at 2.69 eV, and at 3.24 eV all of them do, a spread of 0.55 eV. By axis, it is first reached at 3.24 eV across c and 2.69 eV along c.", "Up to 10 eV, the mean ε₂, smoothed by 0.1 eV, has a peak of 4.0 at 6.4 eV.", "The mean index rises by 0.0762 from 656 to 486 nm, for an Abbe number of 15.5, which doesn't count, since the crystal absorbs at or near those wavelengths.", "Sunlight (AM1.5G) offers 8.3 mA/cm² above the band gap of 2.34 eV, of which a film 500 nm thick on a mirror, with no reflection at its front, absorbs 3.4 by direct transitions. With only the radiative loss of a perfect absorber with that gap, a film's efficiency would be 6.4%."]}, "run_times": {"this_property": ["HSE06 single point with band energies (18 atoms, 48 k-points, bands at 3 k-points, spin-polarised): 1.9 min on 16 vCPUs (Intel Xeon).", "r²SCAN+U single point with independent-particle optics (18 atoms, 245 k-points, 144 bands, k·p interpolation between the k-points, spin-polarised): 56 s on 16 vCPUs (Intel Xeon).", "r²SCAN+U single point with independent-particle optics (18 atoms, 245 k-points, 1 k-point for the optics, 35 empty bands, spin-polarised): 46 s on 16 vCPUs (Intel Xeon).", "Together these used 57 vCPU-minutes."]}}